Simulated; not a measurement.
{"formula": "HgCdS2", "space_group": "Pmn2_1", "property": "point defect", "of": {"defect": "S on Cd's site"}, "method": {"name": "r²SCAN+rVV10 supercell at one k-point, searched from several starting structures in PBEsol, corrected for its size, and set against HSE06's band edges", "program": "VASP 6.6.1, with our DFT code for the band edges and the permittivity, and pydefect 0.10.1 for the correction", "known_error": "This sort of defect wasn't checked systematically, but donors' levels deeper than 0.1 eV were 0.4 eV from measured ones on average, and anion vacancies' 0.6 eV; formation energies were 0.5 eV off for Schottky and Frenkel pairs, nearly all in halides, and a like calculation of neutral oxygen vacancies was 0.8 eV off."}, "notes": ["Charges from +4 to 0 were calculated, in a supercell of 48 atoms whose images lie 9.9 Å apart. There, at one mean-value k-point, away from Γ, VASP relaxed 16 defect structures with PBEsol, and then, with r²SCAN+rVV10, the best at each charge that the defect held. A relaxation stops, often at its first step in the second functional, once it is predicted to gain under 4 meV more in the first or 8 meV in the second, and that gain is counted. One that runs out of steps may have up to 50 meV left. The size correction (after Kumagai and Oba) uses a static permittivity of 12.4 to 14.1 by axis.", "The remaining notes are on the crystal's structure and ground state.", "Without spin–orbit coupling, a narrow gap in r²SCAN+rVV10 of a compound of Sb, Te, Hg or Tl can be too wide as well as too narrow."], "caution": "Some of these results are doubtful; see the notes after them.", "structure": {"cell": {"a": 4.162, "b": 7.18, "c": 6.78}, "sites": [["Hg", "2a", 0, 0.0849, 0], ["Cd", "2a", 0, 0.4174, 0.4981], ["S", "2a", 0, 0.0846, 0.6222], ["S", "2a", 0, 0.4207, 0.1242]], "relaxed_in": "r²SCAN+rVV10", "starting_structure": "a calculated one from the Alexandria database"}, "values": {"host_band_gap_eV": 1.24, "stable_charges": [2, 1, 0], "further_charges_may_be_stable": true, "transition_levels": [{"charges": "+2/+1", "above_valence_band_eV": 0.19, "below_conduction_band_eV": 1.05}, {"charges": "+1/0", "above_valence_band_eV": 0.78, "below_conduction_band_eV": 0.46}], "formation_energy_with_fermi_level_at_valence_band_top_eV": {"+2": 0.89, "+1": 1.08, "0": 1.86}, "formation_energy_with_fermi_level_in_mid_gap_eV": 1.7, "growth_for_these_energies": {"favours_the_defect": "most", "chemical_potentials_from_elements_at_0_K_eV": {"S": 0.0, "Cd": -1.57}, "in_equilibrium_with": ["the phases into which the crystal would decompose, in its place", "elemental S", "solid HgS from the Materials Project"]}, "opposite_growth": {"chemical_potentials_from_elements_at_0_K_eV": {"S": -0.48, "Cd": -1.09}, "in_equilibrium_with": ["the phases into which the crystal would decompose, in its place", "elemental Hg", "solid CdS from the Materials Project"], "adds_to_formation_energy_eV": 0.97}, "unpaired_electrons": {"+2": 0, "+1": 1, "0": 0}, "capture_of_a_carrier": {"charge_before": 0, "captures": "hole", "zero_phonon_line_eV": 0.78, "relaxation_energy_eV": 0.57, "mean_phonon_energy_meV": 16, "huang_rhys_factor": null, "classical_barrier_to_nonradiative_capture_eV": 0.02, "emission_peak_if_radiative_eV": null, "emission_width_at_300_K_eV": null}}, "ground_state": {"method": "r²SCAN+rVV10", "program": "our DFT code", "energy_above_hull_meV_per_atom": 25, "magnetic_order": "none"}, "notes_on_the_results": {"notes": ["Aligned by the mean electrostatic potential, HSE06's valence-band top lies 0.35 eV below r²SCAN+rVV10's, and its conduction-band bottom 0.29 eV above r²SCAN+rVV10's, whose gap is 0.61 eV with the supercell's settings. These values leave out spin–orbit coupling, which narrows the ground state's gap by 0.02 eV. Unless it is said below, a deep level stays put while those edges move, so its depth changes by that edge's shift.", "At a charge of +2, it has 4 S at 1.93 to 2.70 Å, where Cd had 4 S at 2.53 Å, and lies 0.3 Å off the site. At a charge of +1, with one unpaired electron and 38% of the atoms' spin on one S, it has 2 S at 1.99 to 2.10 Å, where Cd had 4 S at 2.53 Å (of which 2 S are now 2.94 Å away), and lies 0.6 Å off the site. At a charge of 0, it has 2 S at 2.04 to 2.24 Å, where Cd had 4 S at 2.53 Å (of which 2 S are now 2.77 to 3.18 Å away), and lies 0.8 Å off the site.", "These energies put the crystal 25 meV per atom above its competing phases of other formulas, which is within the functional's error, so it is taken as level with them, which narrows the chemical potentials' range or fixes them.", "At a charge of 0 the defect can capture a hole from the valence-band top, which frees 0.78 eV. The atoms then move, by 13.5 amu^½ Å in mass-weighted distance, and give 0.57 eV to phonons, so the emission peaks at 0.21 eV. Of that relaxation, 0.14 eV is the correction for the cell's size, mostly for the ions' polarisation beyond it. The motion and its forces are only those within the cell. By the forces that set off that motion, the phonons' mean energy is 16 meV, and so the Huang–Rhys factor is 36. That makes the band 0.22 eV wide at half its height in the cold, and 0.41 eV at 300 K. The two states' parabolas cross 0.02 eV up, which is the classical barrier to capture without light. Any error in HSE06's gap passes into these energies. Stiff modes rule the phonons' mean energy, and far softer ones the atoms' motion, so that Huang–Rhys factor can't be trusted. By these energies so much of what the capture frees goes to phonons that it would hardly give light, so its peak and width are only for information. In our tests in GaN, this method's emission peaks were 0.15 to 0.9 eV too low.", "No run was made at a negative charge, since the search stops where PBEsol shows no level of the defect's own for more electrons, so such a state isn't ruled out. That near the valence-band top, and at so high a charge, (+2/+1) may not lie in the gap at all, given the error of the correction for the cell's size.", "The level (+2/+1) lies inside r²SCAN's own valence band, and would leave the gap if it moved with that edge to HSE06's. Places off the site weren't searched at a charge of +4, and so small an ion may lie lower at one. Only the nearest neighbours are listed, so longer bonds may be left out."]}, "run_times": {"this_property": ["Our DFT code, r²SCAN single point, 2 runs (8 atoms): 9 s (54 k-points) and 19 s (180 k-points) on 4 vCPUs (AMD EPYC).", "Our DFT code, r²SCAN single point with band energies (8 atoms, 128 k-points, bands at 142 k-points): 17 s on 16 vCPUs (AMD EPYC).", "Our DFT code, r²SCAN single point with band energies, 2 runs (8 atoms, bands at 4 k-points): 15 s (108 k-points) and 17 s (128 k-points) on 4 vCPUs (AMD EPYC).", "Our DFT code, HSE06 single point (8 atoms, 108 k-points): 58 s on 16 vCPUs (AMD EPYC).", "Our DFT code, r²SCAN DFPT Γ-point phonons, permittivity and Born charges with their ground state (8 atoms, 180 k-points, further k-points of its own for the field's response): 65 s on 16 vCPUs (AMD EPYC).", "pydefect, finite-size charge corrections, 15 runs: 2 s each on 4 vCPUs (AMD EPYC), summing to 30 s.", "Its runs, timed or not, include those on the perfect crystal, and any on an element, but not those behind its hull of competing phases."]}}